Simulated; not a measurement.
{"formula": "AgSnGeO5", "space_group": "C2/c", "property": "phonon spectrum", "method": {"name": "harmonic phonons by finite displacements in r²SCAN", "program": "Our DFT code for the forces and phonopy 4.13 for the interpolation, with our own scripts for the force constants and sums", "known_error": "In our tests of r²SCAN, 11 of 136 crystals with a measured structure had an imaginary mode, and in 7 crystals whose lowest mode was at 20i to 73i cm⁻¹, VASP's lay within 9 cm⁻¹ of it."}, "notes": ["The force constants are from frozen waves at 6 distinct wavevectors, on a superlattice that is at least 11 Å across.", "The LO–TO splitting is from Born charges and ε∞ found by perturbation theory in our DFT code with PBEsol+U, on the crystal as relaxed in PBEsol+U, with a U of 5 eV on Ag, so the longitudinal modes and the highest frequency are less sure than the rest.", "The optical frequencies at Γ are without the shift of the longitudinal modes.", "The zone's boundary is listed only where a wave doubles the cell.", "The dispersion's lines are in the reciprocal axes of the conventional cell, and run from Γ up to the wave that doubles the primitive cell. A point with * is interpolated, which is least sure for the lowest branches, and can make a real mode imaginary. At ζ = 0 the longitudinal modes have their shift for that direction.", "A negative frequency is an imaginary one.", "Wavevectors q are in the reciprocal axes of the conventional cell. After ≡ comes the shortest equivalent one.", "The values leave out spin–orbit coupling.", "The remaining notes are on the crystal's structure and ground state.", "r²SCAN can choose the wrong magnetic order, or give one to a crystal that really has none."], "caution": "Some of these results are doubtful; see the notes after them.", "values": {"has_imaginary_modes": true, "most_imaginary_frequency_cm-1": -101, "most_imaginary_at": "Γ", "highest_frequency_cm-1": 845, "optical_frequencies_at_gamma_cm-1": [-101, -66, 70, 108, 128, 130, 136, 141, 157, 166, 175, 177, 188, 225, 226, 226, 244, 253, 257, 262, 265, 285, 298, 301, 322, 410, 412, 431, 441, 451, 461, 494, 498, 534, 545, 609, 645, 698, 701, 718, 723, 794, 816, 830, 837], "highest_longitudinal_frequency_at_gamma_cm-1": 845, "frequencies_at_zone_boundary_cm-1": {"q = (1/2, 1/2, 1/2)": [-79, -52, 74, 78, 90, 92, 116, 119, 125, 128, 158, 166, 167, 168, 194, 195, 207, 219, 235, 239, 243, 247, 262, 271, 289, 294, 301, 312, 394, 395, 453, 456, 466, 469, 509, 519, 532, 541, 625, 640, 698, 713, 739, 748, 799, 806, 832, 841], "q = (1, 0, 0) ≡ (0, 1, 0)": [-74, -28, 66, 69, 97, 103, 118, 122, 135, 146, 147, 148, 170, 182, 192, 195, 212, 216, 228, 241, 242, 252, 268, 274, 277, 290, 318, 327, 408, 412, 430, 438, 481, 502, 506, 515, 516, 519, 608, 641, 708, 715, 748, 756, 789, 805, 834, 834], "q = (1/2, 1/2, 0)": [-63, -47, 64, 80, 90, 94, 96, 121, 135, 142, 145, 161, 161, 180, 180, 184, 203, 219, 226, 237, 256, 256, 267, 276, 288, 291, 309, 312, 382, 413, 439, 458, 466, 474, 510, 520, 526, 548, 612, 643, 703, 711, 740, 750, 790, 814, 832, 841], "q = (0, 0, 1/2)": [-57, -57, 62, 62, 69, 69, 101, 101, 126, 126, 158, 158, 182, 182, 201, 201, 206, 206, 235, 235, 252, 252, 270, 270, 303, 303, 311, 311, 411, 411, 440, 440, 454, 454, 505, 505, 540, 540, 645, 645, 700, 700, 721, 721, 821, 821, 835, 835], "q = (1, 0, 1/2) ≡ (0, 1, 1/2)": [-38, -38, 84, 84, 111, 111, 118, 118, 135, 135, 149, 149, 169, 169, 195, 195, 210, 210, 231, 231, 252, 252, 264, 264, 286, 286, 320, 320, 411, 411, 436, 436, 493, 493, 509, 509, 513, 513, 628, 628, 709, 709, 753, 753, 798, 798, 834, 834]}, "dispersion_cm-1": {"(ζ, 0, 0)": {"ζ = 0": [-101, -9, 0, 0, 0, 70, 120, 128, 130, 138, 141, 157, 167, 175, 177, 188, 225, 226, 231, 244, 257, 260, 262, 265, 285, 298, 308, 322, 410, 412, 436, 441, 451, 461, 498, 534, 539, 545, 609, 645, 698, 718, 719, 723, 815, 816, 830, 837], "ζ = 1/2*": [-48, -46, 73, 74, 87, 97, 101, 122, 137, 141, 147, 148, 161, 162, 177, 209, 212, 220, 222, 235, 239, 262, 273, 275, 283, 293, 297, 322, 385, 413, 436, 460, 469, 471, 502, 519, 538, 542, 612, 643, 708, 716, 730, 750, 794, 815, 832, 838], "ζ = 1": [-74, -28, 66, 69, 97, 103, 118, 122, 135, 146, 147, 148, 170, 182, 192, 195, 212, 216, 228, 241, 242, 252, 268, 274, 277, 290, 318, 327, 408, 412, 430, 438, 481, 502, 506, 515, 516, 519, 608, 641, 708, 715, 748, 756, 789, 805, 834, 834]}, "(0, ζ, 0)": {"ζ = 0": [-101, -66, 0, 0, 0, 70, 108, 130, 130, 136, 141, 157, 165, 175, 180, 188, 226, 226, 238, 253, 257, 262, 265, 266, 285, 298, 301, 323, 412, 425, 431, 441, 451, 489, 494, 498, 534, 548, 609, 645, 698, 701, 718, 753, 794, 816, 830, 845], "ζ = 1/2*": [-90, -47, 42, 56, 79, 104, 104, 123, 129, 140, 148, 154, 163, 163, 185, 200, 211, 224, 232, 245, 252, 254, 266, 278, 294, 295, 303, 320, 409, 418, 431, 438, 472, 488, 497, 506, 527, 539, 608, 644, 704, 706, 732, 754, 792, 811, 831, 841], "ζ = 1": [-74, -28, 66, 69, 97, 103, 118, 122, 135, 146, 147, 148, 170, 182, 192, 195, 212, 216, 228, 241, 242, 252, 268, 274, 277, 290, 318, 327, 408, 412, 430, 438, 481, 502, 506, 515, 516, 519, 608, 641, 708, 715, 748, 756, 789, 805, 834, 834]}, "(0, 0, ζ)": {"ζ = 0": [-101, 0, 0, 0, 34, 70, 114, 128, 130, 139, 141, 157, 166, 175, 177, 203, 225, 226, 235, 244, 257, 262, 262, 265, 285, 298, 316, 322, 410, 412, 441, 441, 451, 461, 498, 507, 534, 545, 609, 673, 698, 701, 718, 723, 816, 821, 830, 837], "ζ = 1/4*": [-91, 17, 34, 39, 63, 69, 102, 115, 123, 141, 152, 152, 172, 182, 186, 198, 216, 226, 234, 237, 252, 259, 267, 268, 291, 301, 313, 319, 410, 412, 441, 441, 451, 458, 501, 507, 536, 544, 620, 666, 698, 700, 719, 722, 818, 822, 832, 837], "ζ = 1/2": [-57, -57, 62, 62, 69, 69, 101, 101, 126, 126, 158, 158, 182, 182, 201, 201, 206, 206, 235, 235, 252, 252, 270, 270, 303, 303, 311, 311, 411, 411, 440, 440, 454, 454, 505, 505, 540, 540, 645, 645, 700, 700, 721, 721, 821, 821, 835, 835]}}, "density_of_states": {"bin_width_cm-1": 50, "percent_of_modes": [1, 7, 10, 10, 11, 11, 4, 1, 6, 6, 8, 0, 4, 1, 7, 3, 7], "percent_imaginary": 4.1}, "mean_frequency_cm-1": null, "zero_point_energy_meV_per_atom": null, "vibrational_entropy_J_per_K_mol_atoms": null, "isochoric_heat_capacity_J_per_K_mol_atoms": null}, "structure": {"cell": {"a": 6.484, "b": 9.037, "c": 7.499, "beta": 113.47}, "sites": [["Ag", "4e", 0, 0.3231, 0.25], ["Sn", "4a", 0, 0, 0], ["Ge", "4e", 0, 0.6863, 0.25], ["O", "4e", 0, 0.0886, 0.25], ["O", "8f", 0.1372, 0.1957, 0.6425], ["O", "8f", 0.1783, 0.4298, 0.9305]], "relaxed_in": "r²SCAN", "starting_structure": "a calculated one from the Alexandria database"}, "ground_state": {"method": "r²SCAN", "program": "our DFT code", "energy_above_hull_meV_per_atom": 62, "magnetic_order": "antiferromagnetic"}, "notes_on_the_results": {"notes": ["There are imaginary modes at 6 of the 6 wavevectors that were calculated. The lowest calculated mode is 101i cm⁻¹ at Γ. It has 59% of its kinetic energy on O and 32% on Ag. O moves furthest. So the crystal would distort at 0 K, unless zero-point motion prevents it. Heat can make such a structure stable, which harmonic phonons can't show.", "The sums over the modes don't count as values, since they need every mode to be real. With every imaginary mode, which is 4.1% of all, taken as a real one of the same size, the sums over the zone give a mean frequency of 359 cm⁻¹, a zero-point energy of 66.9 meV per atom, and at 298 K an entropy of 21.5 and a heat capacity of 18.9 J/(K·mol of atoms). The lowest gap in the spectrum runs from 327 to 382 cm⁻¹.", "The forces are those of its calculated antiferromagnetic order at 0 K.", "The remaining notes are on the crystal's structure and ground state.", "Without a U, the gap in r²SCAN of a compound with moments on an open d shell can be several times too narrow."]}, "run_times": {"this_property": ["Our DFT code, r²SCAN single point, 123 runs (spin-polarised): from 34 s (32 atoms, 160 k-points) to 5.1 min (64 atoms, 80 k-points) on 16 vCPUs, summing to 3.5 h.", "Our DFT code, PBEsol+U single point, 2 runs (32 atoms, 24 k-points, spin-polarised): 29 to 31 s each on 4 vCPUs (Intel Xeon).", "Our DFT code, PBEsol+U single point, 2 runs (32 atoms, spin-polarised): 14 s (100 k-points) and 22 s (128 k-points) on 16 vCPUs (AMD EPYC).", "Our DFT code, PBEsol+U search for the lowest filling of the orbitals (32 atoms, 8 k-points, spin-polarised, light settings): 78 s on 4 vCPUs (Intel Xeon).", "Our DFT code, PBEsol+U relaxation (32 atoms, 48 k-points, spin-polarised, 6 steps): 36 s on 16 vCPUs (Intel Xeon).", "Our DFT code, PBEsol+U single point with band energies, 3 runs (32 atoms, 100 k-points, spin-polarised): from 20 s (bands at 32 k-points) to 45 s (bands at 124 k-points) on 16 vCPUs (AMD EPYC), summing to 92 s.", "Our DFT code, PBEsol+U DFPT permittivity and Born charges with their ground state (32 atoms, 60 k-points, further k-points of its own for the field's response, spin-polarised): 1.8 min on 16 vCPUs (AMD EPYC).", "phonopy, phonon spectrum and thermal properties from given force constants (16 atoms): 7 s on 4 vCPUs (AMD EPYC).", "phonopy, phonon density of states from given force constants (16 atoms): 4 s on 4 vCPUs (AMD EPYC).", "phonopy, phonon dispersion from given force constants (16 atoms): 2 s on 4 vCPUs (AMD EPYC).", "Together these used 57 vCPU-hours."]}}